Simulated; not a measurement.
{"title": "HF breaking the Si–O back bond of (*O)₃SiF, on amorphous SiO₂ with 4.1 OH per nm², at site 1", "sort": "cleavage of a back bond", "process": "chemical etching, by neutral molecules or atoms in a vacuum, with no ions, light or solvent", "equation": "(*O)₃SiF + HF(g) → (*O)₂SiF₂ + *OH", "notation": "A star marks an atom that is bound to the rest of the solid, a dot a dangling bond, and (g) one molecule or atom in the gas.", "surface": "amorphous SiO₂ with 4.1 OH per nm². On the reacting Si atom, F took the place of OH. The values are those of this slab's site 1 alone, and a glass's other sites can differ widely, even with the same formula.", "molecules": ["HF, hydrogen fluoride"], "series": [{"series": "A molecule breaks one of a surface atom's bonds (the proton's relay: none; the surface: amorphous SiO₂ with 4.1 OH per nm²; the site: 1; the bond: to *O (a back bond); the atom's end groups: F; the atom's bonds to the solid: 3)", "what_changes": "the etchant", "here": "HF"}, {"series": "A molecule breaks one of a surface atom's bonds (the etchant: HF; the surface: amorphous SiO₂ with 4.1 OH per nm²; the site: 1; the bond: to *O (a back bond); the atom's end groups: F; the atom's bonds to the solid: 3)", "what_changes": "the proton's relay", "here": "none"}, {"series": "A molecule breaks one of a surface atom's bonds (the etchant: HF; the proton's relay: none; the surface: amorphous SiO₂ with 4.1 OH per nm²; the site: 1; the bond: to *O (a back bond); the atom's bonds to the solid: 3)", "what_changes": "the atom's end groups", "here": "F"}, {"series": "A molecule breaks one of a surface atom's bonds (the etchant: HF; the proton's relay: none; the atom's end groups: F; the atom's bonds to the solid: 3; the kind of bond: one to the solid)", "what_changes": "the surface and its site, and where an atom has unlike bonds the one that breaks", "here": "amorphous SiO₂ with 4.1 OH per nm²; site 1; (*O)₃SiF; bond to *O (a back bond)"}, {"series": "A molecule breaks one of a surface atom's bonds (the etchant: HF; the proton's relay: none; the surface: amorphous SiO₂ with 4.1 OH per nm²; the site: 1; the atom's end groups at first: F; the kind of bond: one to the solid; the earlier steps' gas: HF)", "what_changes": "the number of earlier steps on that atom", "here": "0, (*O)₃SiF, bond to *O (a back bond)"}, {"series": "A molecule breaks one of a surface atom's bonds (the etchant: HX; the proton's relay: none; the surface: amorphous SiO₂ with 4.1 OH per nm²; the site: 1; the bond: to *O (a back bond); the atom's end groups: X; the atom's bonds to the solid: 3)", "what_changes": "the halogen X", "here": "F"}], "method": {"slab": "The slab was cut from a glass that the learned potential PET-MAD-S 1.6 quenched from the melt, and that r²SCAN+rVV10 relaxed to zero stress. Its lower part is held, and the cut bonds there are capped with H or OH. That potential chose which silanols to condense, and annealed the top, and r²SCAN+rVV10 then chose among several forms. For this record DFT relaxed all but the 34 held atoms of the slab's 100 (Si₂₉H₁₁O₅₉F), in a periodic cell of 12.05 by 12.04 Å at 91° (1.45 nm²) that is 25 Å high.", "dft": "Plane-wave PAW DFT, with a cutoff of 570 eV (around which the plane waves fade out), the Γ point alone, Gaussian smearing of 0.01 eV and a dipole correction. Each gas is one molecule in a box, at the same cutoff. Structures were converged on r²SCAN+rVV10's own forces, to 0.03 eV/Å unless a doubt says otherwise, by our optimiser, in which a learned potential only chooses the next point. Each energy is then a single point with a search for lower electronic states, magnetic ones included. The values in HSE06-D3(BJ), rev-vdW-DF2, RPBE and ωB97M-V are such single points on r²SCAN+rVV10's structures, and not those methods' own minima or saddles. RPBE has no dispersion term, so can put a state that dispersion binds, as it does a large adsorbed molecule, far too high.", "search": "Paths were searched with the potential PET-MAD (PET-MAD-S 1.6, learned from r²SCAN without spin), with D3(BJ) added. From 3 choices of reacting atoms it relaxed 195 poses with the bonds half made, tried to climb from 25 of them to saddles, and drove the bonds from 16 other starts, and found 39 paths, repeats included. 5 of the lowest paths were then tried in DFT. The record gives one that runs downhill from the gas if there is one, and otherwise the lowest, preferring those without side reactions. Each saddle has a negative curvature in DFT, and was followed down on both sides. A lower path, or another reaction altogether, may exist. Any barrier between the gas and the path's start wasn't searched for in DFT. Beside those counts, a second search from 28 new starts, with another learned potential, offered DFT two further paths. The lowest product was also sought by a second search, from new starts. DFT also relaxed an adsorbed form that an earlier search had met on this surface, for this step or another. That gave the adsorbed complex.", "clusters": "A value “on a cluster” is the slab's in ωB97M-V, plus the named method's less ωB97M-V's on H6F2O3Si2, which is cut from each structure around the reacting atoms, with H on its 5 cut bonds. A gas is its own cluster. Those runs are the DFT code's, all-electron and scalar-relativistic, with the functionals in x2c-TZVPPall with added diffuse functions, and with no counterpoise correction. CCSD(T) is on restricted Hartree–Fock orbitals, with a frozen core and frozen natural orbitals, in x2c-TZVPPall, and MP2 adds the step to x2c-QZVPPall with diffuse functions, without extrapolating. Whatever the cluster leaves out, such as most of a molecule's binding by dispersion, stays the hybrid's. As a test of the cut, the change from r²SCAN+rVV10 to ωB97M-V in the barrier differs by 0.08 eV between cluster and slab, or 6% of that value.", "zero_point_terms": "They are harmonic, from the vibrations of 8 atoms at and around the reacting bonds, with all the others held.", "warnings": "The optimiser's points go through the program's interface for dynamics, which can warn of a trajectory's energy whenever the search jumps to an unrelated structure. A real change of electronic state at a given structure shows against its single point, and is then listed as a doubt."}, "known_errors": ["Where 17 saddles from the same search were set against experiments, mostly for small molecules on silicon and metals, r²SCAN+rVV10's energy from the gas was off by 0.38 eV on average (70% of their mean size), and too low in 16. Against seven measured activation energies of eliminations from silanes, halodisilanes and germanes in the gas, r²SCAN+rVV10 with zero-point terms was off by 0.18 eV on average (8%), and missed our mark on the changes between like reactions (0.28 eV off, or about 100% of their mean size). On those molecules ωB97M-V (7%) and CCSD(T) (5%) met our marks. The highest step of one atom's removal didn't predict the measured activation energies of eight whole etches of Si and SiO₂, and missed our mark. Three of those, all by halogens or their atoms, had a stage for which no path to a stable product was found, and the other five were off by 0.8 eV on average (about 80%).", "In a random 44 steps with a whole barrier, a harder search from another seed moved that by a mean 0.04 eV (3%), and lowered no highest saddle by over 0.05 eV, but in two it found only a barrier 0.3 or 0.5 eV (5 or 48%) higher. Of eight with a partial or stray path, it lowered one by 1.05 eV (75% of those barriers' mean). Of 11 with no barrier, it gave a saddle in one. ", "Energies are electronic ones, extrapolated to no smearing, with no zero-point, thermal or entropy terms and no spin–orbit coupling. They hold for this slab and coverage, and the slab's size wasn't varied for this case."], "doubts": ["This is one patch of 1.5 nm² of one glass, whose sites differ from each other and from other patches'. It has strained small rings, and hollows about 5 Å deep.", "Some of these results are doubtful; see the notes after them."], "reacting_bonds": {"mechanism_searched": "The reacting Si atom gains F, and the O atom from which it parts gains H.", "site_and_mechanism": "directly", "bonds_to_form": ["Si74–F101", "O63–H102"], "bonds_to_break": ["F101–H102", "Si74–O63"]}, "outcome": "One saddle was found on the path.", "values": [{"quantity": "barrier", "definition": "The energy of the saddle less that of the adsorbed complex. The path itself starts 0.31 eV above the latter, and no barrier between those two was calculated.", "eV": {"r²SCAN+rVV10": 1.4, "CCSD(T) on a cluster": 1.5, "HSE06-D3(BJ)": 1.43, "rev-vdW-DF2": 1.32, "RPBE": 1.33, "ωB97M-V": 1.42}, "agreement": "The slab's 4 methods with dispersion span 0.11 eV, or 8% of r²SCAN+rVV10's value.", "zero_point_term_to_add_eV": {"r²SCAN+rVV10": -0.08}}, {"quantity": "saddle's energy from the gas", "definition": "The energy of the saddle less that of the reactants apart. It's negative where the saddle lies below the gas's level.", "eV": {"r²SCAN+rVV10": 0.75, "CCSD(T) on a cluster": 1.0, "HSE06-D3(BJ)": 0.9, "rev-vdW-DF2": 0.79, "RPBE": 1.16, "ωB97M-V": 0.88}, "agreement": "The slab's 4 methods with dispersion agree on the sign, and span 0.15 eV, or 20% of r²SCAN+rVV10's value. RPBE, without dispersion, has the same sign as r²SCAN+rVV10.", "zero_point_term_to_add_eV": {"r²SCAN+rVV10": 0.0}}, {"quantity": "reverse barrier", "definition": "The energy of the saddle less that of the path's end.", "eV": {"r²SCAN+rVV10": 2.13, "CCSD(T) on a cluster": 2.32, "HSE06-D3(BJ)": 2.21, "rev-vdW-DF2": 2.09, "RPBE": 2.4, "ωB97M-V": 2.21}, "agreement": "The slab's 4 methods with dispersion span 0.12 eV, or 6% of r²SCAN+rVV10's value.", "zero_point_term_to_add_eV": {"r²SCAN+rVV10": -0.09}}, {"quantity": "adsorption energy", "definition": "The energy of the adsorbed complex less that of the reactants apart. It's negative where the gas binds, before it reacts. Only places near the reacting sites were searched.", "eV": {"r²SCAN+rVV10": -0.65, "CCSD(T) on a cluster": -0.5, "HSE06-D3(BJ)": -0.53, "rev-vdW-DF2": -0.53, "RPBE": -0.17, "ωB97M-V": -0.53}, "agreement": "The slab's 4 methods with dispersion agree on the sign, and span 0.12 eV, or 18% of r²SCAN+rVV10's value. RPBE, without dispersion, has the same sign as r²SCAN+rVV10.", "zero_point_term_to_add_eV": {"r²SCAN+rVV10": 0.08}}, {"quantity": "reaction energy", "definition": "The energy of the path's end less that of the reactants apart. It's negative where the step releases energy. The product is the minimum in which this path ends, and may not be the lowest.", "eV": {"r²SCAN+rVV10": -1.38, "CCSD(T) on a cluster": -1.32, "HSE06-D3(BJ)": -1.3, "rev-vdW-DF2": -1.3, "RPBE": -1.24, "ωB97M-V": -1.32}, "agreement": "The slab's 4 methods with dispersion agree on the sign, and span 0.08 eV, or 6% of r²SCAN+rVV10's value. RPBE, without dispersion, has the same sign as r²SCAN+rVV10.", "zero_point_term_to_add_eV": {"r²SCAN+rVV10": 0.09}}], "rate_constants": {"about": "log₁₀ of rates in s⁻¹ over one saddle at one site, by harmonic transition-state theory. Each takes its method's energies, and r²SCAN+rVV10's quantum vibrations of the atoms that the zero-point terms cover, with those under 50 cm⁻¹ raised to that. The spread is that of the methods with dispersion. It isn't the whole error, since tunnelling, other paths, anharmonic motion and the other atoms' entropy are left out. None is given where a barrier is too low for the theory, or from a molecule that the method binds by under 3kT. They haven't been checked against measurements, and aren't rates of growth or etching.", "tables": [{"of": "From the gas over the saddle. It's for a free site and an ideal gas at 1 Torr, and holds while adsorbed molecules mostly desorb again. None is given where they would mostly fill the site.", "rates": [{"celsius": 25, "log10_per_second": {"r²SCAN+rVV10": null, "CCSD(T) on a cluster": -14.0, "HSE06-D3(BJ)": -12.4, "rev-vdW-DF2": -10.5, "RPBE": -16.7, "ωB97M-V": -12.1}}, {"celsius": 250, "log10_per_second": {"r²SCAN+rVV10": -4.6, "CCSD(T) on a cluster": -7.0, "HSE06-D3(BJ)": -6.1, "rev-vdW-DF2": -5.0, "RPBE": -8.5, "ωB97M-V": -5.9}, "spread_in_decades": 2.4}, {"celsius": 600, "log10_per_second": {"r²SCAN+rVV10": -1.7, "CCSD(T) on a cluster": -3.2, "HSE06-D3(BJ)": -2.6, "rev-vdW-DF2": -1.9, "RPBE": -4.1, "ωB97M-V": -2.5}, "spread_in_decades": 1.5}]}, {"of": "From the adsorbed complex over the saddle. The molecule can desorb instead, so this doesn't rank gases by how readily they react.", "rates": [{"celsius": 25, "log10_per_second": {"r²SCAN+rVV10": -9.8, "CCSD(T) on a cluster": -11.6, "HSE06-D3(BJ)": -10.4, "rev-vdW-DF2": -8.4, "RPBE": -8.5, "ωB97M-V": -10.1}, "spread_in_decades": 3.2}, {"celsius": 250, "log10_per_second": {"r²SCAN+rVV10": -0.2, "CCSD(T) on a cluster": -1.1, "HSE06-D3(BJ)": -0.5, "rev-vdW-DF2": 0.6, "RPBE": null, "ωB97M-V": -0.3}, "spread_in_decades": 1.7}, {"celsius": 600, "log10_per_second": {"r²SCAN+rVV10": 5.0, "CCSD(T) on a cluster": 4.4, "HSE06-D3(BJ)": 4.8, "rev-vdW-DF2": 5.5, "RPBE": null, "ωB97M-V": 4.9}, "spread_in_decades": 1.1}]}, {"of": "Backwards from the path's end over the saddle.", "rates": [{"celsius": 25, "log10_per_second": {"r²SCAN+rVV10": -22.4, "CCSD(T) on a cluster": -25.5, "HSE06-D3(BJ)": -23.6, "rev-vdW-DF2": -21.7, "RPBE": -26.8, "ωB97M-V": -23.6}, "spread_in_decades": 3.8}, {"celsius": 250, "log10_per_second": {"r²SCAN+rVV10": -7.6, "CCSD(T) on a cluster": -9.4, "HSE06-D3(BJ)": -8.3, "rev-vdW-DF2": -7.2, "RPBE": -10.2, "ωB97M-V": -8.3}, "spread_in_decades": 2.2}, {"celsius": 600, "log10_per_second": {"r²SCAN+rVV10": 0.2, "CCSD(T) on a cluster": -0.8, "HSE06-D3(BJ)": -0.2, "rev-vdW-DF2": 0.5, "RPBE": -1.3, "ωB97M-V": -0.2}, "spread_in_decades": 1.3}]}]}, "notes": ["A separate search over sites and conformers found no product of this equation alone that lies more than 0.05 eV below this path's."], "states": {"about": "All of these are r²SCAN+rVV10's, unless a key names another method. An atom's number is its place in the cell, and a bonded neighbour is any atom within about 1.3 times the sum of the covalent radii, which at a saddle can be a mere contact. Energies count from the surface before the step, with any arriving gas far away. An imaginary wavenumber is from DFT's curvature along a direction that the optimiser's model gave, so its size is a lower limit. Stiff vibrations are the harmonic ones above 1300 cm⁻¹, of the atoms around the reacting bonds alone. A slab's gap and edges are those of the whole thin slab at its k-points, surface states and underside included, so they aren't the material's own. Where a molecule has no bound empty level, its LUMO is a state of its box. The dipole is the whole cell's, and is positive where its positive end is on top.", "in_order": [{"state": "the surface before the step", "is": "a minimum", "lengths_Å": {"Si74–O63": 1.63}, "bonded_neighbours_Å": {"O63": "Si74 1.63, Si48 1.63", "Si74": "F100 1.58, O77 1.60, O78 1.61, O63 1.63"}, "bader_charges_e": {"O63": -1.67, "Si74": 3.36}, "gap_eV": {"r²SCAN+rVV10": 6.24, "HSE06-D3(BJ)": 7.38}, "band_edges_from_the_vacuum_eV": {"r²SCAN+rVV10": {"highest_filled": -8.32, "lowest_empty": -2.09}, "HSE06-D3(BJ)": {"highest_filled": -9.27, "lowest_empty": -1.89}}, "dipole_e_Å": -0.64, "angles_deg": {"Si74–O63–Si48": 125}}, {"state": "the arriving gas", "is": "a molecule of HF", "lengths_Å": {"F101–H102": 0.92}, "stiff_vibrations_per_cm": [4095], "bonded_neighbours_Å": {"F101": "H102 0.92", "H102": "F101 0.92"}, "bader_charges_e": {"F101": -0.72, "H102": 0.72}, "homo_lumo_gap_eV": {"r²SCAN+rVV10": 9.73, "HSE06-D3(BJ)": 10.74}}, {"state": "the adsorbed complex", "is": "a minimum off the path, the lowest that was found with the gas whole, which may lie at another site", "energy_eV": -0.65, "lengths_Å": {"F101–H102": 0.99, "H102–O96": 1.47, "F101–H99": 1.71}, "stiff_vibrations_per_cm": [2794], "bonded_neighbours_Å": {"O96": "H97 0.96, Si72 1.64", "H99": "O98 0.97", "F101": "H102 0.99", "H102": "F101 0.99"}, "bader_charges_e": {"O96": -1.43, "H99": 0.65, "F101": -0.79, "H102": 0.74, "sum over the atoms from the gas": -0.05}, "gap_eV": {"r²SCAN+rVV10": 6.35, "HSE06-D3(BJ)": 7.49}, "dipole_e_Å": -0.7}, {"state": "the path's start", "is": "a minimum", "energy_eV": -0.34, "lengths_Å": {"Si74–F101": 3.46, "O63–H102": 1.77, "F101–H102": 0.94, "Si74–O63": 1.65}}, {"state": "the saddle", "is": "a saddle", "energy_eV": 0.75, "lengths_Å": {"Si74–F101": 1.93, "O63–H102": 1.15, "F101–H102": 1.21, "Si74–O63": 1.78}, "angles_deg": {"H102–F101–Si74": 75, "O63–Si74–F101": 71, "F101–H102–O63": 130, "Si74–O63–H102": 83}, "imaginary_wavenumber_per_cm": 698, "stiff_vibrations_per_cm": [1977], "bonded_neighbours_Å": {"O63": "H102 1.15, Si48 1.67, Si74 1.78", "Si74": "F100 1.59, F101 1.93, O77 1.61, O78 1.66, O63 1.78", "F101": "H102 1.21, Si74 1.93", "H102": "O63 1.15, F101 1.21"}, "bader_charges_e": {"O63": -1.59, "Si74": 3.36, "F101": -0.79, "H102": 0.69, "sum over the atoms from the gas": -0.1}, "gap_eV": {"r²SCAN+rVV10": 6.21, "HSE06-D3(BJ)": 7.36}, "dipole_e_Å": -0.75}, {"state": "the path's end", "is": "a minimum", "energy_eV": -1.38, "lengths_Å": {"Si74–F101": 1.58, "O63–H102": 0.97, "F101–H102": 3.76, "Si74–O63": 4.06}, "stiff_vibrations_per_cm": [3687], "bonded_neighbours_Å": {"O63": "H102 0.97, Si48 1.61", "Si74": "F100 1.57, F101 1.58, O78 1.60, O77 1.60", "F101": "Si74 1.58", "H102": "O63 0.97"}, "bader_charges_e": {"O63": -1.46, "Si74": 3.38, "F101": -0.86, "H102": 0.63, "sum over the atoms from the gas": -0.24}, "gap_eV": {"r²SCAN+rVV10": 6.37, "HSE06-D3(BJ)": 7.51}, "dipole_e_Å": -0.66}]}, "structures": {"about": "Positions in Å of the reacting groups and the atoms that hold them, with the vacuum along +z. The minima and saddles are r²SCAN+rVV10's. The slab is periodic in its plane, so two bonded atoms may be printed a cell apart.", "the path's start": "Si48 7.62 2.43 11.99; O63 7.15 2.79 13.53; Si74 7.42 1.80 14.83; O77 6.26 0.71 14.89; O78 8.82 1.01 14.88; F100 7.29 2.71 16.10; F101 5.69 4.78 14.57; H102 6.15 4.17 14.03", "the saddle": "Si48 7.66 2.44 11.92; O63 7.18 2.73 13.49; Si74 7.40 1.82 15.00; O77 6.23 0.72 15.11; O78 8.65 0.82 14.57; F100 8.07 2.40 16.32; F101 6.11 3.23 15.28; H102 6.42 3.32 14.11", "the path's end": "Si48 7.53 2.58 11.96; O63 6.78 3.33 13.17; Si74 8.03 0.76 16.05; O77 6.90 0.35 15.00; O78 9.49 0.31 15.60; F100 7.73 0.15 17.46; F101 7.98 2.33 16.22; H102 6.94 4.29 13.19"}, "notes_on_the_results": {"doubts": ["The search met a form of the surface 0.24 eV below the one that it began from, and energies count from the lower. A state that doesn't share that form may be too high by about as much."]}, "run_times": ["r²SCAN+rVV10 relaxation, with the learned potential PET-MAD choosing the steps, 12 runs (100 to 102 atoms): 34 to 107 s each on 16 vCPUs (AMD EPYC, Intel Xeon).", "r²SCAN+rVV10 single point, with a search for lower electronic states, 15 runs (100 to 102 atoms): 43 to 100 s each on 16 vCPUs (AMD EPYC, Intel Xeon).", "search for the lowest product with the learned potential PET-MAD and D3(BJ) (102 atoms): 647 s on 16 vCPUs (AMD EPYC).", "search for the step's paths with the learned potential PET-MAD and D3(BJ) (102 atoms): 3,198 s on 16 vCPUs (AMD EPYC).", "starts for a second search with the learned potential PET-MAD and D3(BJ) (102 atoms): 231 s on 8 vCPUs (Intel Xeon).", "searches for saddles and their ends with a learned potential, and not DFT (102 atoms): 60 s on one shared H100.", "single points on a second search's paths with the learned potential PET-MAD and D3(BJ) (102 atoms): 150 s on 4 vCPUs (AMD EPYC).", "r²SCAN+rVV10 relaxation of a molecule in the DFT code, with the learned potential PET-MAD choosing the steps (2 atoms): 11 s on 8 vCPUs (AMD EPYC).", "r²SCAN+rVV10 single point of a molecule in the DFT code, with a search for lower electronic states (2 atoms): 17 s on 8 vCPUs (AMD EPYC).", "r²SCAN+rVV10 search for saddles and their ends in the DFT code, with the learned potential PET-MAD choosing the steps (102 atoms): 1,100 s on 16 vCPUs (AMD EPYC).", "first guesses at the step's saddles with the learned potential PET-MAD and D3(BJ) (102 atoms): 290 s on 16 vCPUs (Intel Xeon).", "relaxations with a learned potential, and not DFT (102 atoms): 79 s on one shared H100.", "checks of the proposed structures with the learned potential PET-MAD and D3(BJ) (102 atoms): 20 s on 8 vCPUs (AMD EPYC).", "rev-vdW-DF2 single point of a molecule in the DFT code, with a search for lower electronic states (2 atoms): 9 s on 8 vCPUs (AMD EPYC).", "RPBE single point of a molecule in the DFT code, with a search for lower electronic states (2 atoms): 6 s on 8 vCPUs (AMD EPYC).", "HSE06-D3(BJ) single point of a molecule in the DFT code, with a search for lower electronic states (2 atoms): 12 s on 8 vCPUs (AMD EPYC).", "ωB97M-V single point of a molecule in the DFT code, with a search for lower electronic states (2 atoms): 30 s on 8 vCPUs (AMD EPYC).", "rev-vdW-DF2 single point, with a search for lower electronic states (100 atoms): 43 s on 16 vCPUs (AMD EPYC).", "RPBE single point, with a search for lower electronic states (100 atoms): 27 s on 16 vCPUs (AMD EPYC).", "HSE06-D3(BJ) single point, with a search for lower electronic states (100 atoms): 18 s on one H200.", "ωB97M-V single point, with a search for lower electronic states (100 atoms): 27 s on one H200.", "rev-vdW-DF2 single points on 3 structures in the DFT code, with a search for lower electronic states (102 atoms): 77 s on 16 vCPUs (AMD EPYC).", "RPBE single points on 3 structures in the DFT code, with a search for lower electronic states (102 atoms): 58 s on 16 vCPUs (AMD EPYC).", "HSE06-D3(BJ) single points on 3 structures in the DFT code, with a search for lower electronic states (102 atoms): 41 s on one H100.", "ωB97M-V single points on 3 structures in the DFT code, with a search for lower electronic states (102 atoms): 86 s on one H100.", "r²SCAN+rVV10 force constants by finite differences in the DFT code, 4 runs (100 to 102 atoms): 350 to 492 s each on 16 vCPUs (AMD EPYC).", "r²SCAN+rVV10 force constants by finite differences in the DFT code (2 atoms): 25 s on 8 vCPUs (AMD EPYC).", "single points of a molecule or a capped cluster in HSE06-D3(BJ), ωB97M-V, r²SCAN+rVV10, in a triple-zeta basis, in the DFT code, 5 runs (2 to 13 atoms): 3 to 19 s each on 8 vCPUs (AMD EPYC, Intel Xeon).", "CCSD(T) of a molecule or a capped cluster in a triple-zeta basis, with MP2 in a quadruple-zeta one, in the DFT code, 4 runs (11 to 13 atoms): 21 to 37 s each on 16 vCPUs (AMD EPYC).", "CCSD(T) of a molecule or a capped cluster in a triple-zeta basis, with MP2 in a quadruple-zeta one, in the DFT code (2 atoms): 4 s on 8 vCPUs (AMD EPYC)."]}